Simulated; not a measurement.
{"formula": "GeS2", "space_group": "Fdd2", "property": "band gap under pressure", "method": {"name": "r²SCAN+rVV10, from cells of slightly less and more volume with the shape and atoms relaxed, at 0 K", "program": "dft", "known_error": "In our tests of r²SCAN on nine mostly stiff crystals without moments, the gap's dE/d ln V was on average 1.0 eV from the measured one and its dE/dP 7 meV per GPa, though a soft crystal's error per GPa can be many times that."}, "notes": ["The remaining notes are on the crystal's structure and ground state.", "The gap in r²SCAN+rVV10 is typically 20 to 30% too narrow, by our tests."], "caution": "Some of these results are doubtful; see the notes after them.", "structure": {"cell": {"a": 11.762, "b": 22.524, "c": 6.885}, "sites": [["Ge", "8a", 0, 0, 0], ["Ge", "16b", 0.1243, 0.1124, 0.2664], ["S", "16b", 0.0497, 0.4258, 0.3032], ["S", "16b", 0.0595, 0.3716, 0.8175], ["S", "16b", 0.0908, 0.2712, 0.4115]], "relaxed_in": "r²SCAN+rVV10", "starting_structure": "a calculated one from the Materials Project"}, "values": {"gap_slope_with_pressure_meV_per_GPa": -6.2, "gap_slope_with_log_volume_eV": 0.13, "least_direct_gap_slope_with_log_volume_eV": 0.27, "hydrostatic_bulk_modulus_GPa": 20.4}, "measured": ["Measured on GeS2 (amorphous): bulk modulus 13.5 GPa."], "ground_state": {"method": "r²SCAN+rVV10", "program": "dft", "energy_above_hull_meV_per_atom": 6, "band_gap_eV": 2.72, "magnetic_order": "none"}, "notes_on_the_results": {"notes": ["With 2% less and more volume (steps of 0.02 in ln V), and the shape and atoms relaxed, the pressure changes by +0.45 and −0.36 GPa, which is a bulk modulus of 20.4 GPa. Each 1% of volume changes a by 0.06%, b by 0.19% and c by 0.74%.", "The r²SCAN+rVV10 gap changes by −2 meV when squeezed and by +3 meV when stretched, so dE/d ln V is 0.13 eV and dE/dP is −6.2 meV per GPa.", "The least direct gap changes by −4 meV when squeezed and by +7 meV when stretched, so its dE/d ln V is 0.27 eV and its dE/dP is −13.1 meV per GPa.", "A slope of under 1 eV in the volume is within the method's error, so even its sign is unsure.", "The remaining notes are on the crystal's structure and ground state.", "The crystal's relaxation began in space group Pc with 36 atoms in the primitive cell, and ended within 0.03 Å of the higher symmetry of space group Fdd2.", "The crystal lies 6 meV per atom above another structure of this formula, a measured one (COD 1528803) in space group I-42d."]}, "run_times": {"this_property": ["r²SCAN+rVV10 relaxation in a fixed cell, 8 runs (18 atoms, 96 k-points): from 14 s (1 step) to 46 s (5 steps) on 16 vCPUs (AMD EPYC), summing to 3.6 min.", "r²SCAN+rVV10 single point with band energies, 3 runs (18 atoms, 20 k-points, bands at 27 k-points): 11 to 13 s each on 16 vCPUs (AMD EPYC), summing to 36 s.", "Together these used 68 vCPU-minutes."]}}